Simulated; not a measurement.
{"fragment": "HCl", "formula": "HCl", "covered_by": "Cl*, 8 in the cell, or 8.2 a nm²", "face": "CsCl-type RuSi(110)", "about": "Part of a network of reactions for the thermal atomic layer deposition of RuSi on itself. The slab was cut from the crystal at rev-vdW-DF2's lattice (a = 2.931 Å), and is 6.3 Å thick, with its lowest 50% of atoms held and Ru and Si outermost. In rev-vdW-DF2 it had the lowest surface energy of 8 endings of 5 low-index faces that aren't polar, each in its smallest cell, at chemical potentials midway between those of the film's equilibria with its two neighbouring solids. In rev-vdW-DF2's tests of this slab with Cl, CO and an adatom, a finer k-mesh than the energies' moved an energy of adsorption by up to 0.03 eV (1.5%), a wider cell (where the site was the same) by 0.02 eV (1.1%), and more held layers by 0.04 eV (2.2%), where the percentages are of those energies' mean size. The film is taken to be this form of the crystal, though it may grow in another, or be amorphous.", "method": "Plane-wave PAW DFT in our DFT code. rev-vdW-DF2 made the structures and vibrations, from starts that learned potentials proposed, and r²SCAN+rVV10, optB88-vdW and RPBE are single points on those structures. optB88-vdW is close kin to rev-vdW-DF2, so their agreement shows little. RPBE has no dispersion, so it binds large fragments too weakly, to the slab and to each other. A star marks what is adsorbed. Energies are electronic, with no zero-point energy unless they say so. PET-MAD ran with D3 dispersion. The slab is Ru32Si32, with its lowest 32 atoms held, in a cell of 0.97 nm² by 25 Å, with a dipole correction. Its k-mesh is 2×2 shifted for structures and 3×3 for energies, which are extrapolated from a Gaussian smearing of 0.2 eV. Each energy had a search for lower electronic states. rev-vdW-DF2's also tested for a magnet, and the other methods have spin only where it found one. In a bond or a structure the slab's atoms are marked (s) and the layer's (l), and z is from the slab's highest atom under the layer alone. Atoms count as bonded within 1.22 times the sum of their covalent radii plus 0.1 Å, and hollows of different stacking aren't told apart. Wavenumbers are with the slab held still, so by the reduced mass the stretch of a bond to one of its atoms is too low, by up to about half where that atom is much the lighter. The layer is held still too, so the stretch of a heavy atom's bond to one of its light atoms can be several times too low. The layer's copies are spectators, and whatever the equation names is added to them. Every structure has that same count, which stay whole on the slab but are arranged anew, and its energy is taken against the layer alone, as its own search arranged it, which needn't be the lowest way. What is added can squeeze the spectators into the rest of a small cell, which can cost more than on a wide face at this coverage. Only a metal atom that is added, bare or in a complex, may bond to spectators, and not if one of its ligands is their like. Any other bond to one counts as another species, and so as another step. Whether such a layer would form, or last at a process's temperature, isn't tested here.", "the_layer_alone_in_rev-vdW-DF2": {"copies_by_their_bonds": {"Cl to 1 Ru": 2, "Cl to 2 Ru and 1 Si": 2, "Cl to 1 Ru and 1 Si": 2, "Cl to 1 Si": 2}}, "known_errors": ["Against 9 binding energies of H, O and small molecules on Ru, Rh and Ir, derived from measurements, the mean absolute error was 0.33 eV (29% of the mean size) in rev-vdW-DF2, 0.49 (43%) in r²SCAN+rVV10, 0.33 (29%) in optB88-vdW and 0.29 (25%) in RPBE. In rev-vdW-DF2, all of them were too strong. RPBE's error is mostly that of NH₃ and two alkanes, which it binds too weakly or not at all. In rev-vdW-DF2, 7 differences between them of over 0.2 eV (0.61 on average) were 25% off, and 100% had the right sign. So rev-vdW-DF2 missed our pass mark (0.2 eV and 25%, with differences under 50% off and 85% right in sign). Trends between faces are barely tested. No measured case had a halogen, a precursor or a large ligand, or was on Mo or a compound.", "That check is of clean faces. Among spectators only two values were checked, water's binding among O on Ru and CO's barrier to burning among O on Rh (with 0.44 of a layer, against the measured 0.5), and the mean absolute error was 0.18 eV (20% of the mean size) in rev-vdW-DF2, 0.33 (37%) in r²SCAN+rVV10, 0.18 (21%) in optB88-vdW and 0.27 (30%) in RPBE. These are too few for a pass.", "A lower arrangement may exist. A fragment that is no step's reactant has seldom had such a start.", "Of 161 random states and tops on covered faces, a search twice as long from another seed found one lower by over 0.1 eV for 29 (18%), by 1.12 eV at most, and only a higher one for 25. It found one for 1 of the 2 that had none.", "In 14 random cases with no spin in the narrower cells, VASP's r²SCAN+rVV10 gave the saddles' heights over their two ends within 0.008 eV of this program's on average (1.0% of their mean size), and 0.04 eV at worst."], "search": "The learned potential PET-MAD relaxed 128 starts, and then 64 changes to the lowest. Some were set aside, as it bonded to a spectator (26 starts). Another learned potential relaxed the lowest again. DFT relaxed 5 of the proposed structures.", "reaction": "HCl(g) → HCl*", "its_energy_eV": {"covered": {"rev-vdW-DF2": -0.23, "r²SCAN+rVV10": -0.22, "optB88-vdW": -0.31, "RPBE": -0.01, "range": "0.30 eV, 156% of their mean size (0.09 eV without RPBE)", "signs": "too near zero to tell"}, "clean": {"rev-vdW-DF2": -0.25, "r²SCAN+rVV10": -0.33, "optB88-vdW": -0.25, "RPBE": 0.18}}, "rise_from_the_clean_face_eV": {"rev-vdW-DF2": 0.02, "r²SCAN+rVV10": 0.11, "optB88-vdW": -0.06, "RPBE": -0.19, "range": "0.30 eV, of values near zero (0.17 eV without RPBE)", "signs": "differ"}, "in_rev-vdW-DF2": {"bonded": "it lies clear of the slab", "bonded_on_the_clean_face": "Cl to 1 Ru", "bonds_to_the_slab_Å": "none, and the nearest contact is 4.20 Å", "own_bonds_Å": {"Cl1–H2": 1.3}, "bader_charge_e": -0.02, "bader_charges_e": {"Cl1": -0.31, "H2": 0.3}, "work_function_eV": {"the_layer_alone": 6.13, "with_it": 6.48}, "wavenumbers_cm-1": "33 45 66 290 347 2652", "to_the_nearest_spectators_Å": ["H2–Cl(l) 2.35", "Cl1–Cl(l) 3.55", "Cl1–Cl(l) 3.74"], "structure_Å": "Cl1 0.00 0.00 4.27; H2 0.81 0.42 3.33; Cl(l) 2.15 1.50 1.74; Cl(l) -1.58 1.31 1.37; Cl(l) 2.40 -1.84 2.07"}, "notes": ["HCl* is bound differently on the clean face (Cl to 1 Ru), so the two faces' values are of unlike states."], "notes_on_the_results": {"doubts": ["HCl*, with the layer, moves an atom of the slab by about 0.81 Å, so it doesn't simply lie on the face as that was cut."]}, "run_times": ["a search for a fragment's layers with the learned potential PET-MAD (80 atoms): 1,948 s on 16 vCPUs (AMD EPYC).", "anneals by molecular dynamics, and relaxations with a learned potential, and not DFT (72 atoms): 99 s on one shared H100.", "relaxations with a learned potential, and not DFT, 2 runs (72 to 74 atoms): 2 s each on one shared H100.", "rev-vdW-DF2 relaxation of a slab in our DFT code, 10 runs (72 to 74 atoms): 52 to 281 s each on 16 vCPUs (AMD EPYC, Intel Xeon).", "rev-vdW-DF2 single point on a slab in our DFT code, with a search for lower electronic states, 4 runs (72 to 74 atoms): 17 to 572 s each on 16 vCPUs (AMD EPYC, Intel Xeon).", "a search for a fragment's poses with the learned potential PET-MAD (66 atoms): 103 s on 16 vCPUs (AMD EPYC).", "a search for a fragment's poses among spectators with the learned potential PET-MAD (74 atoms): 321 s on 16 vCPUs (Intel Xeon).", "r²SCAN+rVV10 single point on a slab in our DFT code, with a search for lower electronic states, 2 runs (72 to 74 atoms): 100 to 130 s each on 16 vCPUs (AMD EPYC, Intel Xeon).", "optB88-vdW single point on a slab in our DFT code, with a search for lower electronic states, 2 runs (72 to 74 atoms): 40 to 74 s each on 16 vCPUs (AMD EPYC, Intel Xeon).", "RPBE single point on a slab in our DFT code, with a search for lower electronic states, 2 runs (72 to 74 atoms): 37 to 46 s each on 16 vCPUs (AMD EPYC, Intel Xeon).", "rev-vdW-DF2 force constants of an adsorbate by finite differences in our DFT code (74 atoms): 118 s on 16 vCPUs (AMD EPYC)."]}